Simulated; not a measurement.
{"formula": "Ni4CuZn", "space_group": "Cmmm", "property": "Bader charges", "method": {"name": "r²SCAN, with Bader's analysis of the density", "program": "our DFT code", "known_error": "In our tests on over 100 crystals, our DFT code's and VASP's mean charges of an element differed by 0.01 e in the median, and by about 0.3 e at most, in perchlorates, where our DFT code's match a calculation with all the electrons."}, "notes": ["A Bader charge is not an oxidation state: in a salt it's usually smaller, and in an alloy it also counts how the atoms share the space.", "Our own script averages the atoms' charges, and gives any maximum of the density on a bond between two like atoms of a non-metal or metalloid to those atoms.", "Electrons between the atoms, as in an electride, count as an atom's unless the density has a maximum there.", "The remaining notes are on the crystal's structure and ground state.", "r²SCAN can give a metal moments that are too large, or that the real one lacks, and can choose the wrong order."], "caution": "The crystal's structure or ground state is in some doubt; see the notes after the results.", "structure": {"cell": {"a": 3.546, "b": 10.508, "c": 3.547}, "sites": [["Ni", "4i", 0, 0.3284, 0], ["Ni", "4j", 0, 0.171, 0.5], ["Cu", "2a", 0, 0, 0], ["Zn", "2c", 0.5, 0, 0.5]], "relaxed_in": "r²SCAN", "starting_structure": "a calculated one from the Alexandria database"}, "values": {"mean_charges_e": {"Ni": -0.06, "Cu": -0.05, "Zn": 0.28}, "mean_basin_volumes_Å3": {"Ni": 11.0, "Cu": 11.2, "Zn": 10.8}}, "ground_state": {"method": "r²SCAN", "program": "our DFT code", "energy_above_hull_meV_per_atom": 35, "magnetic_order": "antiferromagnetic", "kind_of_order_is_decided_in_this_method": false}, "notes_on_the_results": {"notes": ["The remaining notes are on the crystal's structure and ground state.", "The magnetic order is undecided, since the lowest states are too close to rank with confidence."]}, "run_times": {"this_property": ["Our DFT code, r²SCAN single point with Bader charges (12 atoms, 672 k-points, spin-polarised): 69 s on 16 vCPUs (AMD EPYC)."]}}